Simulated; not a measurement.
{"formula": "AgScSe2", "space_group": "P-3m1", "property": "dielectric response", "method": {"name": "r²SCAN perturbation theory, at 0 K", "program": "dft", "known_error": "In our tests against measurements, in r²SCAN, electronic permittivities over 5, in transition metals' compounds, were typically 16% too high (12 crystals), and static ones from 20 to 40 were 16% off (20, mostly measured at room temperature)."}, "notes": ["In our tests on crystals that have gaps under 1.5 eV and no Pb or Bi, the electronic permittivity was up to 40% off.", "The indices and the reflectance, at normal incidence, hold well below the gap and above the vibrations, and the polarisability is by Clausius and Mossotti's relation. A single permittivity is a mean over directions, and the single index and the reflectance follow from the mean electronic permittivity. The principal indices are listed lowest first, and the birefringence is their spread.", "Tensors have x along a and y in the plane of a and b, and a Born tensor is that of the atom at its site's listed position, with a row for each direction of the field.", "The listed frequencies are harmonic, at Γ and transverse, with each degenerate set given once. Stability away from Γ wasn't calculated.", "The remaining notes are on the crystal's structure and ground state.", "r²SCAN puts Cu's and Ag's filled d levels too high, so such a compound's gap is typically 0.6 to 1.1 eV too narrow, and can close."], "values": {"static_permittivity": 23.4, "electronic_permittivity": 10.2, "ionic_permittivity": 13.2, "refractive_index": 3.2, "principal_refractive_indices": [3.166, 3.214, 3.214], "birefringence": 0.048, "reflectance_below_the_gap": 0.274, "electronic_polarisability_Å3_per_formula_unit": 15.7, "static_permittivity_tensor": [[26.9, 0, 0], [0, 26.9, 0], [0, 0, 16.4]], "electronic_permittivity_tensor": [[10.3, 0, 0], [0, 10.3, 0], [0, 0, 10.0]], "born_charges_e": [{"site": "Ag", "mean": 1.58, "tensor": [[1.56, 0, 0], [0, 1.56, 0], [0, 0, 1.61]]}, {"site": "Sc", "mean": 3.97, "tensor": [[4.47, 0, 0], [0, 4.47, 0], [0, 0, 2.99]]}, {"site": "Se", "mean": -2.78, "tensor": [[-3.01, 0, 0], [0, -3.01, 0], [0, 0, -2.3]]}], "infrared_active_frequencies_cm-1": [50, 99, 175, 266], "permittivity_that_each_adds": [2.69, 1.35, 8.35, 0.76], "other_optical_frequencies_cm-1": [130, 177], "highest_polar_longitudinal_frequency_cm-1": 297}, "structure": {"cell": {"a": 3.896, "c": 6.626}, "sites": [["Ag", "1a", 0, 0, 0], ["Sc", "1b", 0, 0, 0.5], ["Se", "2d", "1/3", "2/3", 0.2683]], "relaxed_in": "r²SCAN", "starting_structure": "a calculated one from the Materials Project"}, "ground_state": {"method": "r²SCAN", "program": "dft", "energy_above_hull_meV_per_atom": 0, "magnetic_order": "none"}, "notes_on_the_results": {"notes": ["Of the 13.2 that the ions add to the mean permittivity, 8.35 comes from the vibration at 175 cm⁻¹ (kinetic energy 75% Sc and 25% Se), 2.69 from that at 50 cm⁻¹ (65% Ag, 24% Se and 11% Sc) and 1.35 from that at 99 cm⁻¹ (64% Ag and 33% Se). The polar vibrations' mean frequency, weighted by what each adds and taken over inverse squares, is 94 cm⁻¹.", "The lowest optical vibration's kinetic energy is 65% Ag, 24% Se and 11% Sc, and the highest one's 83% Sc and 16% Se.", "The structure's symmetry forbids piezoelectricity."]}, "run_times": {"this_property": ["r²SCAN DFPT Γ-point phonons, permittivity and Born charges with their ground state (4 atoms, 196 k-points, 600-point k-mesh for the field's response in a reduced basis): 2.5 min on 4 vCPUs (AMD EPYC)."]}}